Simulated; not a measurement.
{"formula": "Ca2NiAs2", "space_group": "C2/m", "property": "relaxed structure and formation energy", "method": {"name": "r²SCAN", "program": "dft", "known_error": "On compounds other than oxides and halides in our tests, it missed measured formation enthalpies by 0.06 eV per atom and volumes by 1.6% on average. Its competing phases and elements may have used any of our builds. Put on one zero, their energies agreed within 0.13 meV per atom in nine of ten, but about one magnetic run in fifty ended in another state."}, "notes": ["A learned potential took the relaxation's first steps, and DFT finished it. No distortion of lower symmetry was looked for, except any that an order of spins or orbitals brings, so the crystal may be unstable against one.", "The hull is built from a list of measured and predicted phases of these elements, in the same method. Most of those were relaxed by a learned potential and then loosely by DFT, which in a few left the potential's cell as it was.", "In our tests the cohesive energies of 22 transition metals missed by 0.4 eV per atom on average, and a compound carries its elements' errors in proportion.", "The states at the Fermi level are averaged over about 0.1 eV.", "A label such as Ca1 counts that element's sites, in the structure's order.", "The formation energy is relative to fcc Ca, ferromagnetic fcc Ni and black As (not its usual form).", "Our list of phases has no other structure of this formula, so none was compared."], "values": {"formation_energy_eV_per_atom": -1.017, "energy_above_hull_meV_per_atom": 50, "cohesive_energy_eV_per_atom": 3.93, "band_gap_eV": 0.0, "states_at_fermi_level_per_eV_per_atom": 0.43, "unenhanced_sommerfeld_coefficient_mJ_per_K2_per_mol_of_atoms": 1.02, "density_g_per_cm3": 4.45, "volume_Å3_per_atom": 21.54, "magnetic_order": "none", "dimensions_of_bonding": 3, "is_polar": false, "nearest_neighbours_Å": {"Ni–As": 2.27, "Ca–As": 3.02}, "neighbours": {"Ca1": "6 As at 3.02 to 3.21 Å and 2 Ni at 3.08 Å [distorted CaAs₆ trigonal prism]", "Ca2": "7 As at 3.04 to 3.17 Å and 4 Ni (1 at 3.11, 2 at 3.13 and 1 at 3.21 Å)", "Ni": "3 As (2 at 2.27 and 1 at 2.29 Å) [NiAs₃ trigonal plane]", "As1": "2 Ni at 2.27 Å (122° apart), 1 As at 2.53 Å and 6 Ca at 3.05 to 3.17 Å", "As2": "1 Ni at 2.29 Å and 7 Ca at 3.02 to 3.21 Å"}, "shortest_distances_of_other_pairs_Å": {"Ca–Ca": 3.28, "Ni–Ni": 3.97}, "lowest_mixture_of_other_formulas": [{"formula": "Ca5As4", "space_group": "Cmce", "share_of_atoms": 0.6, "formation_energy_eV_per_atom": -1.354, "structure_is_by_analogy": true}, {"formula": "CaNi3As2", "space_group": "C2/m", "share_of_atoms": 0.4, "formation_energy_eV_per_atom": -0.635, "structure_is_from": "Alexandria"}], "energy_above_that_mixture_meV_per_atom": 50}, "structure": {"cell": {"a": 10.926, "b": 3.968, "c": 10.607, "beta": 110.46}, "sites": [["Ca", "4i", 0.0857, 0, 0.4], ["Ca", "4i", 0.308, 0, 0.8599], ["Ni", "4i", 0.4241, 0, 0.183], ["As", "4i", 0.046, 0, 0.9058], ["As", "4i", 0.3433, 0, 0.355]], "relaxed_in": "r²SCAN", "before_relaxation": {"source": "a calculated one from the Alexandria database", "space_group": "C2/m", "cell": {"a": 10.975, "b": 4.023, "c": 10.67, "beta": 110.89}, "sites": [["Ca", "4i", 0.0869, 0, 0.4004], ["Ca", "4i", 0.3071, 0, 0.8589], ["Ni", "4i", 0.4242, 0, 0.1831], ["As", "4i", 0.0451, 0, 0.9053], ["As", "4i", 0.3451, 0, 0.357]]}}, "notes_on_the_results": {"notes": ["Through its 6 As, Ca1 shares faces with 2 Ca, edges with 9 Ca and 2 Ni, and corners with 10 Ca (Ca–As–Ca 136 to 161°) and 3 Ni. Through its 7 As, Ca2 shares faces with 4 Ca, edges with 7 Ca and 4 Ni, and corners with 10 Ca and 4 Ni. Through its 3 As, Ni shares edges with 6 Ca, and corners with 7 Ca and 2 Ni (Ni–As–Ni 122°).", "The relaxed crystal is itself among the listed phases, one from Alexandria.", "No lower state came from starting with parallel or opposed spins. The first, coarse run had moments, which died in the relaxation."]}, "run_times": {"relaxation_and_ground_state": ["The learned potential PET-OMat, first guess at the structure, which DFT may not use (10 atoms): 10 s on 4 vCPUs (AMD EPYC).", "r²SCAN single point, 4 runs (10 atoms): from 12 s (180 k-points, light settings) to 17 s (192 k-points, light settings) on 4 vCPUs (AMD EPYC), summing to 57 s.", "r²SCAN single point, 9 runs: from 9 s (10 atoms, 180 k-points, spin-polarised, light settings) to 27 s (20 atoms, 96 k-points, spin-polarised, light settings) on 16 vCPUs (AMD EPYC), summing to 2.4 min.", "r²SCAN relaxation, 3 runs (10 atoms, 5 steps): from 18 s (180 k-points, spin-polarised) to 34 s (432 k-points) on 16 vCPUs (AMD EPYC), summing to 80 s.", "r²SCAN single point with band energies (10 atoms, 240 k-points, bands at 283 k-points): 21 s on 16 vCPUs (AMD EPYC).", "Together these used 70 vCPU-minutes."]}}